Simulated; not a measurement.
{"formula": "NdBi2O4I", "space_group": "P4/mmm", "property": "point defect", "of": {"defect": "Bi on Nd's site"}, "method": {"name": "HSE06 supercell at one k-point, with the atoms held where r²SCAN left them after a search in PBEsol, and corrected for its size", "program": "VASP 6.6.1, with our DFT code for the band gap and the permittivities, and pydefect 0.10.1 for the correction"}, "notes": ["Charges from +2 to 0 were calculated, in a supercell of 64 atoms whose images lie 11.3 Å apart. There, at one mean-value k-point, away from Γ, VASP relaxed nine defect structures with PBEsol, and then, with r²SCAN, the best at each charge that the defect held. A relaxation stops, often at its first step in the second functional, once it is predicted to gain under 4 meV more in the first or 8 meV in the second, and that gain is counted. One that runs out of steps may have up to 50 meV left. The size correction (after Kumagai and Oba) uses a static permittivity of 17 to 37 by axis.", "Only the nearest neighbours are listed, so longer bonds may be left out.", "The remaining notes are on the crystal's structure and ground state.", "Nd is calculated as trivalent, with its 4f electrons held in the core, so their moment and levels are left out. Its PAW file is pslibrary's, regenerated with an added f projector that was set by agreement with VASP.", "The gap in r²SCAN is typically 20 to 30% too narrow, by our tests.", "With spin–orbit coupling a gap in r²SCAN is usually too narrow, so it needn't be nearer the real one than the gap without.", "The ground state's values with spin–orbit coupling are our DFT code's without it, plus the changes that VASP finds in r²SCAN, since our DFT code can't add it with our PAW files that hold 4f electrons in the core."], "caution": "Some of these results are doubtful; see the notes after them.", "values": {"host_band_gap_eV": 2.04, "stable_charges": [2, 0], "further_charges_may_be_stable": true, "transition_levels": [{"charges": "+2/0", "above_valence_band_eV": 0.02, "below_conduction_band_eV": 2.02}]}, "structure": {"cell": {"a": 3.978, "c": 9.744}, "sites": [["Nd", "1a", 0, 0, 0], ["Bi", "2h", 0.5, 0.5, 0.2587], ["O", "4i", 0, 0.5, 0.1499], ["I", "1b", 0, 0, 0.5]], "relaxed_in": "r²SCAN", "starting_structure": "a measured one from the Crystallography Open Database"}, "ground_state": {"method": "r²SCAN", "program": "our DFT code", "energy_above_hull_meV_per_atom": 0, "magnetic_order_without_4f_moments": "none"}, "notes_on_the_results": {"notes": ["VASP then ran HSE06 on three of the defect's structures and on the perfect cell, with the atoms held. Those are the states that were stable in r²SCAN or might become so, and the hybrid hasn't tested any other charge. The valence-band top is the perfect cell's highest level, moved by r²SCAN's step from its k-point to the true top, and the gap of 2.0 eV is HSE06's by our DFT code. These values leave out spin–orbit coupling, which narrows the ground state's gap by 0.34 eV. The 4f electrons of Nd are held in the core, so any band edge, level or trapping that they would bring is left out.", "As the Fermi level rises through the gap, the defect's charge goes from +2 to 0. (+2/0) lies 0.02 eV above the valence-band top and 2.02 eV below the conduction-band bottom. It takes more than one electron at once, but there the charge +1 lies 0.03 eV higher, so near that a negative U isn't shown. No negative state was found to be stable in the gap.", "Counting from the valence-band top, the study from r²SCAN's energies, in the same gap, has (+2/+1) at 0.22 eV; (+1/0) at 0.24 eV.", "At a charge of +2, it has 8 O at 2.32 Å, where Nd had 8 O at 2.47 Å. At a charge of 0, it has 8 O at 2.48 Å, where Nd had 8 O at 2.47 Å.", "No run was made at a negative charge, since the search stops where PBEsol shows no level of the defect's own for more electrons, so such a state isn't ruled out. That near the valence-band top, and at so high a charge, (+2/0) may not lie in the gap at all, given the error of the correction for the cell's size.", "The remaining notes are on the crystal's structure and ground state.", "The ground state's band edges weren't searched for again with spin–orbit coupling, so its gap with that may be too wide."], "on_the_method": {"known_error": "This sort of defect wasn't checked systematically, but donors' levels deeper than 0.1 eV were 0.3 eV from measured ones on average, and anion vacancies' 0.5 eV."}}, "run_times": {"this_property": ["Our DFT code, r²SCAN single point, 2 runs (8 atoms): 6 s (64 k-points) and 10 s (256 k-points) on 4 vCPUs (Intel Xeon).", "Our DFT code, HSE06 single point with band energies (8 atoms, 64 k-points, bands at 1 k-point): 30 s on 16 vCPUs (Intel Xeon).", "Our DFT code, r²SCAN single point with band energies (8 atoms, 150 k-points, bands at 4 k-points): 7 s on 4 vCPUs (Intel Xeon).", "Our DFT code, r²SCAN DFPT Γ-point phonons, permittivity and Born charges with their ground state (8 atoms, 100 k-points, 400-point k-mesh for the field's response in a reduced basis, 864-point k-mesh for the sum of the electric susceptibility): 2.0 min on 16 vCPUs (AMD EPYC).", "pydefect, finite-size charge corrections, 9 runs: 2 to 3 s each on 4 vCPUs, summing to 23 s.", "Its runs, timed or not, include those on the perfect crystal, and the semilocal search for the defect's structures."]}}